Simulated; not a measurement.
{"formula": "KCu2TaS4", "space_group": "Ama2", "property": "refractive index and optical absorption", "method": {"name": "r²SCAN by independent particles, moved to HSE06's gap, without excitons, local fields, phonons or spin–orbit coupling", "program": "dft", "known_error": "In our tests on 54 crystals with direct gaps over 1.2 eV, it missed the refractive index measured below the gap by 3% on average, while Abbe numbers were about a quarter too high, and absorption near the edge was often only half the measured."}, "notes": ["The onsets share the error of HSE06's gap. In our tests on nine compounds of Cu with an early transition metal, HSE06 was usually too wide, by 0.3 eV on average, and in two such oxides of Ag it was within 0.25.", "Coordinates of k are in the reciprocal axes of the conventional cell.", "The remaining notes are on the crystal's structure and ground state.", "r²SCAN puts Cu's and Ag's filled d levels too high, so such a compound's gap is typically 0.6 to 1.1 eV too narrow, and can close."], "values": {"refractive_index_at_long_wavelengths": 2.29, "electronic_permittivity": 5.22, "refractive_index_at_589_nm": 2.43, "refractive_index_at_589_nm_by_polarisation": {"along a": 2.38, "along b": 2.39, "along c": 2.51}, "birefringence_at_long_wavelengths": 0.11, "birefringence_at_589_nm": 0.129, "abbe_number": 11, "onset_of_direct_absorption_at_1_per_μm_eV": 3.3, "onset_above_band_gap_eV": 0.26, "onset_of_direct_absorption_at_10_per_μm_eV": 3.54, "direct_absorption_at_589_nm_per_μm": 0, "efficiency_of_an_ideal_solar_cell_0.5_μm_thick_by_direct_absorption_percent": 2.3}, "structure": {"cell": {"a": 7.47, "b": 18.433, "c": 5.505}, "sites": [["K", "4b", 0.25, 0.1789, 0], ["Cu", "4a", 0, 0, 0.2692], ["Cu", "4b", 0.25, 0.3952, 0.2501], ["Ta", "4b", 0.25, 0.3892, 0.7498], ["S", "4b", 0.25, 0.2918, 0.4953], ["S", "4b", 0.25, 0.4938, 0.5146], ["S", "8c", 0.0015, 0.3941, 0.9948]], "relaxed_in": "r²SCAN", "starting_structure": "a calculated one from the Open Quantum Materials Database"}, "ground_state": {"method": "r²SCAN", "program": "dft", "energy_above_hull_meV_per_atom": 0, "magnetic_order": "none"}, "notes_on_the_results": {"notes": ["Every transition is moved up by 0.81 eV, which makes the least direct gap 3.07 eV, as in HSE06. The band gap in HSE06 is 3.04 eV, and without phonons nothing is absorbed between the two.", "The transition across r²SCAN's least direct gap, at the zone-boundary point k = (0, 0.5, 0.5), is forbidden or nearly so: its Kane energy 2|p|²/m is under 0.01 eV. The first transition at that point whose mean Kane energy is 1 eV or more lies 1.17 eV higher.", "Some polarisation reaches 1 per μm at 3.22 eV, and at 3.37 eV all of them do, a spread of 0.16 eV. By axis, it is first reached at 3.22 eV along a, 3.37 eV along b and 3.30 eV along c.", "Up to 10 eV, the mean ε₂, smoothed by 0.1 eV, has peaks of 7.7 at 4.7 eV, 5.8 at 7.3 eV and 4.8 at 8.8 eV.", "Sunlight (AM1.5G) offers 1.6 mA/cm² above the band gap of 3.04 eV, of which a film 500 nm thick on a mirror, with no reflection at its front, absorbs 0.9. With only the radiative loss of a perfect absorber with that gap, a film's efficiency would be 2.3%."]}, "run_times": {"this_property": ["HSE06 single point with band energies (16 atoms, 36 k-points, bands at 5 k-points): 55 s on 16 vCPUs (AMD EPYC).", "r²SCAN single point with independent-particle optics (16 atoms, 48 k-points, 164 bands, k·p interpolation between the k-points): 2.6 min on 4 vCPUs (Intel Xeon).", "r²SCAN single point with independent-particle optics (16 atoms, 48 k-points, 1 k-point for the optics, 38 empty bands): 68 s on 4 vCPUs (Intel Xeon).", "Together these used 30 vCPU-minutes."]}}